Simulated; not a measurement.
{"formula": "CsKPtS2", "space_group": "Imm2", "property": "band gap", "method": {"name": "HSE06, without phonons or spin–orbit coupling, but for the values that name the coupling", "program": "dft", "known_error": "In our tests on nine compounds of Pd, Pt or Ir without moments, none an oxide, fluoride or chloride, HSE06 missed the measured gap by 0.3 eV on average, either way."}, "notes": ["HSE06's band edges were sought on its k-mesh, at points where the ground state's bands lie at or near their edges, and where its own levels pointed to a narrower gap. So a place that symmetry doesn't fix is usually taken from those bands, and is only rough.", "The change that spin–orbit coupling makes to the gap is from HSE06 made self-consistent with it.", "Coordinates of k are in the reciprocal axes of the conventional cell."], "structure": {"cell": {"a": 3.653, "b": 7.338, "c": 9.874}, "sites": [["Cs", "2a", 0, 0, 0], ["K", "2a", 0, 0, 0.3849], ["Pt", "2b", 0, 0.5, 0.1866], ["S", "4d", 0, 0.2074, 0.6873]], "relaxed_in": "r²SCAN+rVV10", "starting_structure": "a calculated one from the Open Quantum Materials Database"}, "values": {"band_gap_eV": 2.36, "gap_type": "indirect", "valence_top_at": "Γ", "conduction_bottom_at": "near k = (0.26, 0.5, 0)", "least_direct_gap_eV": 2.96, "least_direct_gap_at": "zone-boundary point k = (0.5, 0.5, 0.5)", "band_gap_with_spin_orbit_eV": 2.37, "least_direct_gap_with_spin_orbit_eV": 2.93}, "ground_state": {"method": "r²SCAN+rVV10", "program": "dft", "energy_above_hull_meV_per_atom": 31, "band_gap_eV": 1.48, "band_gap_with_spin_orbit_eV": 1.47, "magnetic_order": "none"}, "run_times": {"this_property": ["HSE06 single point with band energies, 2 runs (5 atoms): 10 s (45 k-points, bands at 2 k-points) and 18 s (135 k-points, bands at 8 k-points) on 16 vCPUs (Intel Xeon).", "HSE06+SOC single point with band energies (5 atoms, 45 k-points, bands at 2 k-points): 50 s on 16 vCPUs (Intel Xeon).", "Together these used 21 vCPU-minutes."]}}